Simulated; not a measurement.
{"formula": "RbEuO2", "space_group": "R-3m", "property": "lattice thermal conductivity", "of": {"temperature_K": 600}, "method": {"name": "the phonons' Boltzmann equation with three-phonon, four-phonon and isotope scattering but none by spins, and wave-like tunnelling between branches, on forces from r²SCAN", "program": "The DFT code, phono3py 4.13 and FourPhonon 1.3, with our own scripts for the force constants", "known_error": "In our test of r²SCAN near 300 K on 7 crystals with such strongly damped phonons, it was typically a factor of 1.4 from the measured value, and mostly too low. None of those was a metal or a magnet, or held hydrogen."}, "notes": ["The conductivity is a mean over directions, for the perfect lattice as it is at 0 K, whether or not that survives to this temperature.", "The force constants were fitted to the forces in 108 randomly displaced supercells, without the long-range forces of Born charges, for which the crystal's gap in r²SCAN is too narrow.", "The forces are those of the ferromagnetic state that was calculated, at 0 K. Heat that the spins carry is left out, and so is their scattering of phonons. That scattering would lower the lattice's part, above all where the spins are disordered. In our test at 300 K, MnF₂, MnO and MnTe, and NiO and Fe₂O₃ with a U, came out at 0.7 to 1.4 times their measured conductivities, but Cr₂O₃ at 3.4 times.", "The strongest bonds set the cubic forces' share, which says little of a loosely held atom.", "The carriers' medians are weighted by the heat that each mode carries, and that of the free path needn't be the product of the other two. These medians follow whichever modes still carry the heat, so more scattering can raise them.", "Branches are counted from the lowest at each wavevector.", "The phonons' mesh has 3,969 wavevectors, and a listed mode's share of the heat is that of all its equivalent wavevectors together. The modes nearest Γ also stand for the longer waves that the mesh misses, so their shares, and those of the lowest frequencies, depend on the mesh. The four-phonon rates are sampled at random, so the lifetime and share of a mode that is scattered mostly that way can be far off.", "Tunnelling between branches is in the conductivity, and is left out of the shares of the heat and of the medians.", "The heat capacity and the diffusivity too are the vibrations' alone.", "Wavevectors q are in the reciprocal axes of the conventional cell.", "The remaining notes are on the crystal's structure and ground state.", "r²SCAN puts Eu's filled 4f levels too high, which narrows the gap of a compound of divalent Eu or closes it, and its volume can be 5% too small. It also binds trivalent Eu too weakly, by about 0.6 eV for each Eu atom beyond its usual error, in our test against measurement.", "Beside the open 4f shell of trivalent Ce, Eu or Yb, the gap in r²SCAN usually opens at the 4f levels, and was 4 to 8 times too narrow in our tests on five oxides.", "r²SCAN can choose the wrong magnetic order, or give one to a crystal that really has none."], "caution": "Some of these results are doubtful; see the notes after them.", "values": {"conductivity_W_per_m_K": 3.1, "conductivity_by_axis_W_per_m_K": {"a": 3.7, "b": 3.7, "c": 1.8}, "isotopically_pure_conductivity_W_per_m_K": 3.1, "conductivity_in_100_nm_grains_W_per_m_K": 2.6, "conductivity_by_axis_within_one_100_nm_grain_W_per_m_K": {"a": 3.2, "b": 3.2, "c": 1.5}, "frequency_below_which_heat_is_carried_in_100_nm_grains_cm-1": {"50%": 84, "90%": 174}, "percent_of_heat_by_the_lowest_three_branches_in_100_nm_grains": 55, "lattice_thermal_diffusivity_mm2_per_s": 1.4, "isochoric_heat_capacity_MJ_per_m3_K": 2.24, "heat_carriers": {"median_free_path_nm": 7.5, "median_speed_km_per_s": 2.4, "median_lifetime_ps": 3.3, "percent_of_heat_capacity_that_carries_half_the_heat": 3.4}, "frequency_below_which_heat_is_carried_cm-1": {"50%": 76, "90%": 156}, "percent_of_heat_by_frequency_cm-1": {"0 to 50": 31, "50 to 100": 38, "100 to 150": 20, "150 to 200": 3, "200 to 250": 0, "250 to 300": 3, "over 300": 5}, "percent_of_heat_by_branch": {"1": 15, "2": 24, "3": 22, "4": 11, "5": 16, "6": 6, "7 to 12": 8}, "modes_that_carry_the_most_heat": [{"branch": 3, "at": "q = (1/21, 0, 0)", "equivalent_wavevectors": 6, "frequency_cm-1": 26, "speed_km_per_s": 4.8, "lifetime_ps": 33, "percent_of_heat": 4.1}, {"branch": 2, "at": "q = (1/21, 0, 0)", "equivalent_wavevectors": 6, "frequency_cm-1": 15, "speed_km_per_s": 3.0, "lifetime_ps": 62, "percent_of_heat": 2.9}, {"branch": 1, "at": "q = (1/21, 0, 1/3)", "equivalent_wavevectors": 6, "frequency_cm-1": 19, "speed_km_per_s": 2.6, "lifetime_ps": 48, "percent_of_heat": 1.7}, {"branch": 2, "at": "q = (0, 1/21, 1/3)", "equivalent_wavevectors": 6, "frequency_cm-1": 23, "speed_km_per_s": 2.9, "lifetime_ps": 29, "percent_of_heat": 1.3}, {"branch": 2, "at": "q = (1/21, 0, 1/3)", "equivalent_wavevectors": 6, "frequency_cm-1": 22, "speed_km_per_s": 2.8, "lifetime_ps": 30, "percent_of_heat": 1.3}, {"branch": 3, "at": "q = (0, 1/21, 1/3)", "equivalent_wavevectors": 6, "frequency_cm-1": 32, "speed_km_per_s": 4.1, "lifetime_ps": 11, "percent_of_heat": 1.0}, {"branch": 3, "at": "q = (1/21, 1/21, 1/3)", "equivalent_wavevectors": 12, "frequency_cm-1": 46, "speed_km_per_s": 4.1, "lifetime_ps": 6.3, "percent_of_heat": 0.9}, {"branch": 3, "at": "q = (0, 0, 1/3)", "equivalent_wavevectors": 2, "frequency_cm-1": 25, "speed_km_per_s": 4.4, "lifetime_ps": 19, "percent_of_heat": 0.8}], "heat_capacity_weighted_anharmonic_linewidth_percent_of_frequency": 4.7, "cubic_forces_at_classical_thermal_displacements_percent_of_harmonic": 26, "four_phonon_percent_of_heat_carrying_phonons_scattering": 20, "tunnelling_percent_of_conductivity": 6}, "structure": {"cell": {"a": 3.581, "c": 19.412}, "sites": [["Rb", "3a", 0, 0, 0], ["Eu", "3b", 0, 0, 0.5], ["O", "6c", 0, 0, 0.2258]], "relaxed_in": "r²SCAN", "starting_structure": "a measured one from the Crystallography Open Database"}, "ground_state": {"method": "r²SCAN", "program": "dft", "energy_above_hull_meV_per_atom": 0, "magnetic_order": "ferromagnetic", "kind_of_order_is_decided_in_this_method": false}, "notes_on_the_results": {"notes": ["The conductivity would be 33% higher without four-phonon scattering, and 5% lower in the relaxation-time approximation.", "Our own correction for the longest sound waves, which phono3py's mesh samples poorly, gives 6% of the conductivity.", "The grains' walls are taken to scatter every phonon. The conductivity in grains includes 0.19 W/(m K) of tunnelling, which was calculated again with the walls' scattering added to the modes' widths. The values by axis within one grain include tunnelling.", "Tunnelling isn't calculated again for the mean values without four-phonon scattering and with one isotope of each element, but is held at 0.19 W/(m K).", "By the fitted force constants, the lowest optical mode at Γ is 68 cm⁻¹, moving the atoms mostly perpendicular to c, with 68% of its kinetic energy on Rb and 29% on Eu; and the lowest mode of the waves that double the cell, at q = (0, 0, 3/2), is 43 cm⁻¹, moving the atoms mostly perpendicular to c, with 87% of its kinetic energy on Eu and 13% on O. A mode can be low because its atoms are heavy, so these shares needn't show which atom is held most loosely.", "At 600 K its phonons are strongly damped. Heat then also shifts their frequencies, which is left out, and can change the value by a third or more.", "A separate calculation of its harmonic spectrum, by frozen waves, found no imaginary mode at its own wavevectors.", "The remaining notes are on the crystal's structure and ground state.", "Its Eu has a moment of about 6 μB, which marks it as trivalent, or nearly so. The real trivalent ion has no moment in its ground state, since its orbital moment, which is left out here, cancels its spin. r²SCAN also puts its one empty majority-spin 4f level at or just above the Fermi level, which closes any real gap or makes it far too narrow.", "The magnetic order is undecided, since the lowest states are too close to rank with confidence."]}, "run_times": {"this_property": ["Drawing of randomly displaced supercells: 1 s on 4 vCPUs (AMD EPYC).", "r²SCAN single point, 112 runs (spin-polarised): from 11 s (20 atoms, 42 k-points) to 93 s (32 atoms, 80 k-points) on 16 vCPUs, summing to 58 min.", "phono3py and FourPhonon, phonon Boltzmann transport with three-phonon scattering and randomly sampled four-phonon processes, after a fit of force constants to given forces (4 atoms, 3,969 three-phonon q-points): 3.6 min on 16 vCPUs (Intel Xeon).", "Together these used 16 vCPU-hours."]}}